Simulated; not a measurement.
{"formula": "Sc7Bi", "space_group": "Fm-3m", "property": "optical response and colour of a metal", "method": {"name": "r²SCAN", "program": "dft", "known_error": "In our tests on 21 metals, its reflectance near 633 nm missed the measured one by 4 percentage points in the median, but by 19 to 28 in copper, TiN and AuAl₂, and in an earlier test by 38 in VN."}, "notes": ["The spectrum is that of independent particles, without local fields or spin–orbit coupling. The free electrons' damping isn't calculated, but taken as 0.1 eV. The transitions between bands are smeared by 0.1 eV, and their lifetimes, which would smooth peaks and dips, are left out.", "A reflectance is a flat surface's at normal incidence, and the colour is that of its mirror reflection in daylight. They and ε are means over polarisations. The film is free-standing and has that mean ε, and the sunlight is AM1.5G. The sphere is far smaller than the wavelength, and a value for a range is a mean over photon energy.", "These are the figures of the magnetic order that is given, and can change much with that order. The plasma energy and colour can be far off if the moments are false.", "The lowest plasmon is taken as the first energy at which ε₁ rises through zero with an ε₂ under 2, or under 5 if that zero is sharp. The strongest peak of energy loss can lie far higher. Over 8 eV ε₁ often grazes zero, so the plasmon can be many eV wide, and another zero could have counted. Its energy hasn't been tested against measurement.", "The remaining notes are on the crystal's structure and ground state.", "r²SCAN can give a metal moments that are too large, or that the real one lacks, and can choose the wrong order."], "caution": "The crystal's structure or ground state is in some doubt; see the notes after the results.", "structure": {"cell": {"a": 9.231}, "sites": [["Sc", "4a", 0, 0, 0], ["Sc", "24d", 0, 0.25, 0.25], ["Bi", "4b", 0.5, 0.5, 0.5]], "relaxed_in": "r²SCAN", "starting_structure": "a calculated one from the Alexandria database"}, "values": {"unscreened_plasma_energy_of_free_electrons_eV": 2.36, "lowest_plasmon_eV": 13.5, "interband_onset_eV": null, "reflectance_percent": {"450 nm": 49, "550 nm": 51, "633 nm": 56, "650 nm": 55}, "permittivity_at_633_nm": {"ε1": -3.9, "ε2": 16}, "interband_ε2": {"0.5 eV": 61, "0.75 eV": 46, "1 eV": 33, "1.25 eV": 28, "1.5 eV": 26, "2 eV": 15, "3 eV": 8.6, "5 eV": 5.9}, "plasmonic_quality_−ε1/ε2_at_633_nm": 0.24, "colour_CIELAB": {"L*": 77, "a*": 0, "b*": 3, "C*": 3}, "sunlight_absorbed_by_an_opaque_piece_percent": 43, "daylight_through_a_10_nm_film_percent": 30, "absorption_of_a_small_sphere_in_water_um2_per_um3": {"400 to 700 nm": 23, "700 to 1350 nm": 5.8}, "mean_interband_ε2_from_800_to_2500_nm": 37}, "ground_state": {"method": "r²SCAN", "program": "dft", "energy_above_hull_meV_per_atom": 107, "magnetic_order": "ferromagnetic", "kind_of_order_is_decided_in_this_method": false}, "notes_on_the_results": {"notes": ["The mean ε₁ first rises through zero at 1.19 eV, but with an ε₂ of 27 that is too damped to count as a plasmon. The lowest zero that is sharp, or has little loss, is the plasmon at 13.50 eV.", "The mean ε₂ of the transitions between bands is already over 1 at 0.3 eV, the lowest energy that is looked at, so no onset is given. A clear window, in which it stays under 1 just above the plasmon, is looked for only where the plasmon lies under 5 eV.", "The absorption of a small sphere of it in water has no strong, clear peak between 0.5 and 5 eV, but rises to 77 μm² per μm³ by 5 eV. The sphere's plasmon needs ε₁ near −3.5 and a small ε₂.", "The remaining notes are on the crystal's structure and ground state.", "The magnetic order is undecided, since the lowest states are too close to rank with confidence."]}, "run_times": {"this_property": ["r²SCAN single point with independent-particle optics (8 atoms, 8×8×8 k-mesh, 138 bands, k·p interpolation between the k-points, spin-polarised): 98 s on 4 vCPUs (Intel Xeon)."]}}